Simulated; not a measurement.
{"formula": "Sc2Ir", "space_group": "Fd-3m", "property": "relaxed structure and formation energy", "method": {"name": "r²SCAN", "program": "our DFT code", "known_error": "On alloys and other crystals with few anions or none in our tests, it missed measured formation enthalpies by 0.05 eV per atom and volumes by 1.5% on average. Its competing phases and elements may have used one too. Put on one zero, their energies agreed within 0.13 meV per atom in nine of ten, but about one magnetic run in fifty ended in another state."}, "notes": ["A learned potential took the relaxation's first steps, and DFT finished it. No distortion of lower symmetry was looked for, except any that an order of spins or orbitals brings, so the crystal may be unstable against one.", "The values with spin–orbit coupling rest on a further run, with no atom moved. All the others leave it out. In our tests on six compounds, our DFT code and VASP differed by 0.01 eV per atom on average in the coupling's effect on the formation energy.", "The hull is built from a list of measured and predicted phases of these elements, in the same method. Most of those were relaxed by a learned potential and then loosely by DFT, which in a few left the potential's cell as it was.", "In our tests the cohesive energies of 22 transition metals missed by 0.4 eV per atom on average, and a compound carries its elements' errors in proportion.", "The states at the Fermi level are averaged over about 0.1 eV.", "A label such as Sc1 counts that element's sites, in the structure's order.", "The formation energy is relative to hcp Sc (ferromagnetic in r²SCAN, unlike the real metal; the moments lower it by about 40 meV per atom) and fcc Ir.", "A real form can lie above another if it is made at high pressure or temperature. DFT can also misrank two forms, as r²SCAN puts rutile above anatase, and hcp Co above bcc."], "structure": {"origin_choice": 2, "cell": {"a": 12.273}, "sites": [["Sc", "16c", 0, 0, 0], ["Sc", "48f", 0.4367, 0.125, 0.125], ["Ir", "32e", 0.2156, 0.2156, 0.2156]], "relaxed_in": "r²SCAN", "before_relaxation": {"source": "a calculated one from the Materials Project", "space_group": "Fd-3m", "origin_choice": 2, "cell": {"a": 12.291}, "sites": [["Sc", "16c", 0, 0, 0], ["Sc", "48f", 0.4366, 0.125, 0.125], ["Ir", "32e", 0.2158, 0.2158, 0.2158]]}}, "values": {"formation_energy_eV_per_atom": -0.804, "energy_above_hull_meV_per_atom": 49, "cohesive_energy_eV_per_atom": 5.86, "band_gap_eV": 0.0, "states_at_fermi_level_per_eV_per_atom": 1.08, "unenhanced_sommerfeld_coefficient_mJ_per_K2_per_mol_of_atoms": 2.54, "density_g_per_cm3": 8.11, "volume_Å3_per_atom": 19.25, "magnetic_order": "none", "formation_energy_with_spin_orbit_eV_per_atom": -0.792, "band_gap_with_spin_orbit_eV": 0.0, "states_at_fermi_level_with_spin_orbit_per_eV_per_atom": 1.15, "dimensions_of_bonding": 3, "is_polar": false, "nearest_neighbours_Å": {"Sc–Ir": 2.71}, "neighbours": {"Sc1": "6 Ir at 2.71 Å and 6 Sc at 3.16 Å [icosahedron]", "Sc2": "4 Ir (2 at 2.79 and 2 at 3.14 Å, the nearest two 165° apart) and 10 Sc (2 at 3.16, 4 at 3.25 and 4 at 3.27 Å)", "Ir": "9 Sc (3 at 2.71, 3 at 2.79 and 3 at 3.14 Å) and 3 Ir at 3.15 Å [icosahedron]"}, "lowest_mixture_of_other_formulas": [{"formula": "Sc11Ir4", "space_group": "Fm-3m", "share_of_atoms": 0.714, "formation_energy_eV_per_atom": -0.746, "structure_is_from": "the Materials Project"}, {"formula": "ScIr", "space_group": "Pm-3m", "share_of_atoms": 0.286, "formation_energy_eV_per_atom": -1.122, "structure_is_from": "the Materials Project"}], "energy_above_that_mixture_meV_per_atom": 49}, "notes_on_the_results": {"notes": ["Another structure of this formula, one built by analogy in space group I4/mcm, lies 23 meV per atom below the crystal. That structure has a formation energy of −0.827 eV per atom and 20.1 Å³ per atom, and is listed with 6 atoms in its primitive cell. On its own mesh of k-points, that structure's gap is zero in r²SCAN.", "The relaxed crystal is itself among the listed phases, one from the Materials Project, and the Materials Project or the COD lists a sample in its space group.", "No lower state came from starting with parallel or opposed spins."]}, "run_times": {"relaxation_and_ground_state": ["Our DFT code, r²SCAN single point, 11 runs (24 atoms): from 13 s (4×4×4 k-mesh, light settings) to 56 s (4×4×4 k-mesh, spin-polarised, light settings) on 4 vCPUs (AMD EPYC), summing to 6.2 min.", "Our DFT code, r²SCAN single point, 9 runs (spin-polarised, light settings): from 11 s to 45 s (both of those: 24 atoms, 4×4×4 k-mesh) on 16 vCPUs (AMD EPYC), summing to 4.5 min.", "Our DFT code, r²SCAN relaxation (24 atoms, 5×5×5 k-mesh, 5 steps): 14 s on 16 vCPUs (AMD EPYC).", "Our DFT code, r²SCAN single point with band energies (24 atoms, 5×5×5 k-mesh, bands at 29 k-points): 10 s on 16 vCPUs (AMD EPYC).", "Our DFT code, r²SCAN single point with density of states (24 atoms, 4×4×4 k-mesh, 8×8×8 k-mesh for the density of states): 11 s on 16 vCPUs (AMD EPYC).", "Our DFT code, r²SCAN+SOC single point with density of states (24 atoms, 4×4×4 k-mesh, 8×8×8 k-mesh for the density of states): 84 s on 16 vCPUs (AMD EPYC).", "Together these used 2.1 vCPU-hours."]}}